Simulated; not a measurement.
{"title": "Ag dissolved in Os", "series": ["Ag in elemental metals, on the host's site", "Guests in Os, on the host's site"], "method": "Plane-wave PAW DFT in our DFT code, in a neutral periodic cell of the ideal crystal, of fixed size, at 0 K, with no zero-point energy or spin–orbit coupling. The learned potential PET-OMat-S 1.0 proposed starting structures, and gives none of the values. r²SCAN relaxed them with quicker settings: a 3×3×2 k-mesh, a smearing of 0.2 eV, coarser grids, larger cores for a host's late metals, and plane waves that fade out around 390 eV. r²SCAN's energies are single points at those structures, on a 6×6×5 mesh (interpolated from a coarser one) with that cutoff at 570 eV and a search for lower electronic and magnetic states, and are extrapolated from a smearing of 0.1 eV to none. PBEsol, RPBE and optB86b-vdW gave single points on the coarse mesh, with spin only where r²SCAN has moments and with those structures stretched to each one's own lattice, and take r²SCAN's correction for the mesh.", "definitions": "A solution energy is that of putting one guest atom in the crystal, and is positive where that costs energy. The guest comes from face-centred cubic Ag. A removed host atom joins the host. A relaxation volume is by how much the defect would swell the crystal at a fixed shape (which the bulk modulus also assumes), from the cell's pressure. The strain energy is roughly what that swelling would take off the solution energy, and hasn't been taken off. A route's highest saddle includes the making of any vacancy, and so is its activation energy in equilibrium, along its easiest direction. Routes and sites that aren't listed aren't compared, and may be lower.", "known_errors": "These solution energies haven't been checked against measurements. In metals, solutes' activation energies by vacancies were on average 6% off the measured ones, and their differences 74%. That misses our mark for the differences. In tests, a final mesh 1.6 times as dense moved 9 solution energies by 0.03 eV on average (0.9% of their size, and 0.06 eV at most). Cells of twice the size moved 15 solution energies by 0.05 eV on average (1.4% of their size, and 0.19 eV at most). VASP in our DFT code's place moved 9 solution energies by 0.01 eV on average (0.3% of their size, and 0.03 eV at most).", "host": {"name": "Os", "structure": "hexagonal close-packed", "space_group": "P6_3/mmc (194)", "r²SCAN lattice constants, Å": [2.738, 2.738, 4.318], "r²SCAN bulk modulus, GPa": 427, "supercell": "96 sites, at least 10.95 Å from their images"}, "sites": {"on the Os site": {"solution energy, eV": {"r²SCAN": 2.7, "PBEsol": 2.51, "RPBE": 2.61, "optB86b-vdW": 2.5}, "agreement": "r²SCAN, PBEsol, RPBE and optB86b-vdW put it from 2.50 to 2.70 eV, a spread of 7% of r²SCAN's value.", "in r²SCAN": {"guest's nearest atoms' distances, Å": {"Os": [2.72, 2.72, 2.72, 2.72, 2.72, 2.72, 2.77, 2.77, 2.78, 2.78, 2.78, 2.78]}, "guest's Bader charge, e": 0.0, "guest's Bader volume, Å³": 13.0, "guest's moment, μB": 0.0, "relaxation volume, Å³": 2.3, "those distances in the perfect crystal, Å": {"Os": [2.68, 2.68, 2.68, 2.68, 2.68, 2.68, 2.74, 2.74, 2.74, 2.74, 2.74, 2.74]}, "guest's distance from the site, Å": 0.0, "largest move of a host atom, Å": 0.05, "strain energy of the fixed cell, eV": 0.01, "atoms around the guest (x y z from it, Å)": "Os 1.38 -0.80 2.21; Os -1.38 -0.80 -2.21; Os 0.00 1.60 2.21; Os 1.38 -0.80 -2.21; Os -1.38 -0.80 2.21; Os 0.00 1.60 -2.21; Os -1.39 -2.40 0.00; Os 1.39 -2.40 0.00; Os -2.78 0.00 0.00; Os 2.78 0.00 0.00; Os 1.38 2.41 0.00; Os -1.38 2.41 0.00"}}}, "compared": {"each route's highest saddle over the guest on its lowest site, eV": {"by vacancies": {"r²SCAN": 5.88, "PBEsol": 6.16, "RPBE": 5.48, "optB86b-vdW": 5.83}}}, "run_times": ["r²SCAN relaxation of the perfect supercell, in our DFT code (96 atoms): 90 s on 16 vCPUs (AMD EPYC).", "r²SCAN single points at the full cutoff, on the fine mesh with a search for lower electronic states, and on the coarse mesh, in our DFT code, 2 runs (96 atoms): 1,762 to 2,406 s each on 16 vCPUs (AMD EPYC).", "single points in PBEsol, RPBE, optB86b-vdW, in our DFT code, 2 runs (96 atoms): 238 to 675 s each on 8 vCPUs (AMD EPYC, Intel Xeon).", "relaxations of a reference crystal or molecule in each functional, in our DFT code, 4 runs (1 to 2 atoms): 12 to 28 s each on 8 vCPUs (AMD EPYC, Intel Xeon).", "a search for single sites' forms with the learned potential PET-OMat-S 1.0, which only proposes structures (96 atoms): 43 s on 4 vCPUs (AMD EPYC).", "r²SCAN relaxations of one site, in our DFT code (96 atoms): 107 s on 8 vCPUs (AMD EPYC)."]}